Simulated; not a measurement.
{"layers_of": "RuCp", "formula": "RuC5H5", "series": "Only the coverage changes.", "abbreviations": {"Cp": "cyclopentadienyl, C5H5"}, "face": "Ru(10-11)", "about": "Part of a network of reactions for the thermal atomic layer deposition of Ru on itself. The slab was cut from the crystal at rev-vdW-DF2's lattice (a = 2.711, c = 4.276 Å), and is 6.5 Å thick, with its lowest 50% of atoms held. In rev-vdW-DF2 its surface energy is 10% above that of the lowest face that was tried, (0001). In rev-vdW-DF2's tests of this slab with Cl, CO and an adatom, a finer k-mesh than the energies' moved an energy of adsorption by up to 0.02 eV (1.0%), a wider cell (where the site was the same) by 0.008 eV (0.4%), and more held layers by 0.09 eV (4.8%), where the percentages are of those energies' mean size.", "method": "Plane-wave PAW DFT in our DFT code. rev-vdW-DF2 made the structures and vibrations, from starts that learned potentials proposed, and r²SCAN+rVV10, optB88-vdW and RPBE are single points on those structures. optB88-vdW is close kin to rev-vdW-DF2, so their agreement shows little. RPBE has no dispersion, so it binds large fragments too weakly, to the slab and to each other. A star marks what is adsorbed. Energies are electronic, with no zero-point energy unless they say so. PET-MAD ran with D3 dispersion. The slab is Ru56, with its lowest 28 atoms held, in a cell of 0.93 nm² by 25 Å, with a dipole correction. Its k-mesh is 2×2 shifted for structures and 3×3 for energies, which are extrapolated from a Gaussian smearing of 0.2 eV. Each energy had a search for lower electronic states. rev-vdW-DF2's also tested for a magnet, and the other methods have spin only where it found one. Each layer is the lowest that was found with every copy whole and touching the slab, and with no atom of the slab over about 1.8 Å from its site. It has to repeat with the cell, so an order that doesn't fit is missed. Copies may not come within bonding distance, of about 1.25 single bonds, except by metal, Si or B atoms, or as bare P. Nothing here tests a layer against breaking up, or against a compound of the film. The cell holds only a few copies, and some counts can't pack evenly in it. So where the binding jumps, and by how much, depends on the cell as well as on the ligand. ", "known_errors": ["Against 9 binding energies of H, O and small molecules on Ru, Rh and Ir, derived from measurements, the mean absolute error was 0.33 eV (29% of the mean size) in rev-vdW-DF2, 0.49 (43%) in r²SCAN+rVV10, 0.33 (29%) in optB88-vdW and 0.29 (25%) in RPBE. In rev-vdW-DF2, all of them were too strong. RPBE's error is mostly that of NH₃ and two alkanes, which it binds too weakly or not at all. In rev-vdW-DF2, 7 differences between them of over 0.2 eV (0.61 on average) were 25% off, and 100% had the right sign. So rev-vdW-DF2 missed our pass mark (0.2 eV and 25%, with differences under 50% off and 85% right in sign). Trends between faces are barely tested. No measured case had a halogen, a precursor or a large ligand, or was on Mo or a compound.", "Against the 7 densest layers seen in vacuum on Ru and Rh, the mean absolute error was 0.10 of a layer (17% of the mean size) in rev-vdW-DF2, 0.14 (23%) in r²SCAN+rVV10, 0.10 (17%) in optB88-vdW and 0.08 (14%) in RPBE. Ours end where one more molecule binds by under 30 kT, partly at assumed temperatures, and Cl's and Br's were 56% and 31% too dense in rev-vdW-DF2, though slow sticking may limit the measured ones. Against 2 measured falls of binding with coverage on Ru, the mean absolute error was 0.18 eV (41% of the mean size) in rev-vdW-DF2, 0.15 (34%) in r²SCAN+rVV10, 0.18 (40%) in optB88-vdW and 0.07 (16%) in RPBE. So rev-vdW-DF2 met our pass mark (20% in the layers, and 0.2 eV and 50% in the falls). No measured case was of a large ligand, or on Mo or a compound.", "For 42 random fragments and faces, a search twice as long from another seed differed by 0.010 eV a copy on average over 216 counts (4% of their mean change with coverage), and 0.24 at worst, where no atom of the slab had moved by over 0.8 Å. Where one had, it was 0.037 eV a copy on average over 69 counts (11% of their mean change with coverage), and 0.23 at worst.", "In 54 random cases with no spin in the narrower cells, VASP's r²SCAN+rVV10 gave the changes in a copy's mean energy with coverage within 0.011 eV of this program's on average (2.4% of their mean size), and 0.05 eV at worst."], "search": "At each count the learned potential PET-MAD began 64 to 96 relaxations, of ordered and random arrangements and of changes to the lowest. Another learned potential also ranked the lowest, with short anneals. DFT relaxed up to 4 of each count, and a lower one may exist.", "reaction": "Ru(solid) + 5 CH4(g) → Ru(Cp)* + 7.5 H2(g)", "how_to_read": "A further copy's energy is the mean for those added since the row before. Structures have z from the clean slab's highest atom, and leave out H. Distances between copies leave out H.", "clean_face_in_rev-vdW-DF2": {"sides_Å": [[9.76, 0.0], [-4.88, 9.49]], "repeats_of_its_smallest_cell": 7, "work_function_eV": 5.2, "highest_atoms_Å": "Ru 1.23 8.14 -2.28; Ru 1.23 5.43 -2.28; Ru 6.10 6.79 -2.28; Ru 1.23 2.72 -2.28; Ru 6.10 4.07 -2.28; Ru 1.23 0.01 -2.28; Ru 6.10 1.36 -2.28; Ru 3.48 6.78 -1.94; Ru 3.48 4.07 -1.94; Ru -1.40 5.43 -1.94; Ru 3.48 1.36 -1.94; Ru -1.40 2.72 -1.94; Ru -1.40 8.14 -1.94; Ru 8.35 0.00 -1.94; Ru 0.13 6.78 -0.28; Ru 0.13 4.07 -0.28; Ru 5.01 5.43 -0.28; Ru 0.13 1.36 -0.29; Ru 5.01 2.72 -0.28; Ru 5.01 8.14 -0.29; Ru 5.01 0.01 -0.28; Ru 2.35 8.14 0.00; Ru 2.35 5.43 0.00; Ru -2.53 6.78 0.00; Ru 2.35 2.72 0.00; Ru 7.22 4.07 0.00; Ru 2.35 0.01 0.00; Ru 7.22 1.36 0.00"}, "layers": [{"copies": 1, "per_nm²": 1.1, "each_further_copy_eV": {"rev-vdW-DF2": 4.29, "r²SCAN+rVV10": 4.79, "optB88-vdW": 4.25, "RPBE": 5.54, "range": "1.29 eV, 27% of their mean size (0.54 eV without RPBE)", "signs": "agree"}, "in_rev-vdW-DF2": {"copies_by_their_bonds": {"Ru to 4 Ru": 1}, "bonds_to_the_slab_Å": {"Ru–Ru": "2.48 to 2.61"}, "mean_bader_charge_e": 0.1, "work_function_eV": 4.41, "largest_move_of_a_slab_atom_Å": 0.1, "structure_Å": "Ru -1.18 2.72 1.57; C -1.34 3.87 3.51; C -2.20 2.73 3.58; C -1.39 1.56 3.50; C -0.02 1.97 3.40; C 0.01 3.40 3.40"}}, {"copies": 2, "per_nm²": 2.2, "each_further_copy_eV": {"rev-vdW-DF2": 4.41, "r²SCAN+rVV10": 4.93, "optB88-vdW": 4.32, "RPBE": 5.88, "range": "1.56 eV, 32% of their mean size (0.61 eV without RPBE)", "signs": "agree"}, "mean_of_all_copies_eV": {"rev-vdW-DF2": 4.35, "r²SCAN+rVV10": 4.86, "optB88-vdW": 4.29, "RPBE": 5.71}, "in_rev-vdW-DF2": {"copies_by_their_bonds": {"Ru to 4 Ru": 2}, "bonds_to_the_slab_Å": {"Ru–Ru": "2.48 to 2.61"}, "to_the_nearest_other_copy_Å": "3.83", "mean_bader_charge_e": 0.02, "work_function_eV": 4.18, "largest_move_of_a_slab_atom_Å": 0.1, "structure_Å": "Ru -1.18 2.69 1.57; C 0.21 2.19 3.33; C -0.19 3.55 3.45; C -1.61 3.59 3.61; C -2.09 2.24 3.60; C -0.96 1.37 3.42; Ru -1.18 8.15 1.58; C -1.60 7.41 3.68; C -0.18 7.43 3.51; C 0.22 8.77 3.28; C -0.95 9.60 3.32; C -2.07 8.76 3.57"}}, {"copies": 3, "per_nm²": 3.2, "each_further_copy_eV": {"rev-vdW-DF2": 4.59, "r²SCAN+rVV10": 5.08, "optB88-vdW": 4.47, "RPBE": 6.49, "range": "2.02 eV, 39% of their mean size (0.61 eV without RPBE)", "signs": "agree"}, "mean_of_all_copies_eV": {"rev-vdW-DF2": 4.43, "r²SCAN+rVV10": 4.93, "optB88-vdW": 4.35, "RPBE": 5.97}, "in_rev-vdW-DF2": {"copies_by_their_bonds": {"Ru to 4 Ru": 3}, "bonds_to_the_slab_Å": {"Ru–Ru": "2.48 to 2.65"}, "to_the_nearest_other_copy_Å": "3.46 to 3.70", "mean_bader_charge_e": -0.02, "work_function_eV": 4.12, "largest_move_of_a_slab_atom_Å": 0.11, "structure_Å": "Ru -1.22 2.72 1.58; C -0.23 1.74 3.39; C 0.22 3.09 3.30; C -0.92 3.94 3.46; C -2.07 3.12 3.65; C -1.64 1.75 3.60; Ru -1.17 8.20 1.59; C -0.06 7.54 3.48; C 0.49 8.79 3.06; C -0.53 9.78 3.15; C -1.72 9.14 3.61; C -1.43 7.75 3.82; Ru 3.75 6.71 1.59; C 3.48 7.21 3.81; C 4.87 7.31 3.50; C 5.33 6.02 3.11; C 4.23 5.11 3.17; C 3.09 5.85 3.61"}}, {"copies": 4, "per_nm²": 4.3, "each_further_copy_eV": {"rev-vdW-DF2": 6.81, "r²SCAN+rVV10": 7.22, "optB88-vdW": 6.77, "RPBE": 9.51, "range": "2.74 eV, 36% of their mean size (0.45 eV without RPBE)", "signs": "agree"}, "mean_of_all_copies_eV": {"rev-vdW-DF2": 5.03, "r²SCAN+rVV10": 5.5, "optB88-vdW": 4.96, "RPBE": 6.86}, "in_rev-vdW-DF2": {"copies_by_their_bonds": {"Ru to 4 Ru": 3, "Ru to 3 Ru": 1}, "bonds_to_the_slab_Å": {"Ru–Ru": "2.48 to 2.84"}, "to_the_nearest_other_copy_Å": "2.56 to 3.02", "contacts_of_bonding_length_between_copies": {"Ru–Ru": 1}, "mean_bader_charge_e": -0.04, "work_function_eV": 3.77, "largest_move_of_a_slab_atom_Å": 0.13, "structure_Å": "Ru -1.45 2.67 1.72; C -1.83 1.93 3.84; C -1.74 3.36 3.88; C -2.82 3.88 3.10; C -3.59 2.80 2.63; C -2.96 1.59 3.04; Ru -1.11 8.04 1.64; C 0.65 8.02 2.99; C -0.32 8.81 3.69; C -1.41 7.95 4.00; C -1.09 6.65 3.54; C 0.18 6.68 2.91; Ru 3.81 6.85 1.63; C 4.58 6.01 3.65; C 3.39 6.73 3.95; C 3.60 8.10 3.62; C 4.91 8.23 3.07; C 5.51 6.94 3.09; Ru 1.08 2.49 2.03; C 2.80 3.46 3.05; C 1.64 3.72 3.86; C 1.17 2.47 4.35; C 1.99 1.44 3.83; C 3.02 2.05 3.05"}}], "denser_layers": "With 5 copies PET-MAD's relaxations left no such layer: a copy rose out of contact with the slab (15 starts); two copies came within bonding distance (12 starts); a copy broke up (5 starts). DFT didn't try that count. So the last row is where the search ended, and a real layer may saturate before or after it.", "whether_the_methods_agree_on_further_copies": {"margin_eV": 0.05, "on_each_member's_sign": {"agree": 4, "disagree": 0}, "on_each_pair's_order": {"agree": 6, "disagree": 0}}, "run_times": ["a search for a fragment's layers with the learned potential PET-MAD (133 atoms): 1,610 s on 16 vCPUs (Intel Xeon).", "anneals by molecular dynamics, and relaxations with a learned potential, and not DFT, 4 runs (67 to 100 atoms): 87 to 130 s each on one shared H100.", "relaxations with a learned potential, and not DFT, 4 runs (67 to 100 atoms): 2 to 3 s each on one shared H100.", "rev-vdW-DF2 relaxation of a slab in our DFT code, 16 runs (56 to 100 atoms): 27 to 560 s each on 16 vCPUs (AMD EPYC, Intel Xeon).", "rev-vdW-DF2 single point on a slab in our DFT code, with a search for lower electronic states, 6 runs (56 to 100 atoms): 19 to 868 s each on 16 vCPUs (AMD EPYC, Intel Xeon).", "r²SCAN+rVV10 single point on a slab in our DFT code, with a search for lower electronic states, 5 runs (56 to 100 atoms): 107 to 338 s each on 16 vCPUs (AMD EPYC, Intel Xeon).", "optB88-vdW single point on a slab in our DFT code, with a search for lower electronic states, 5 runs (56 to 100 atoms): 46 to 73 s each on 16 vCPUs (AMD EPYC, Intel Xeon).", "RPBE single point on a slab in our DFT code, with a search for lower electronic states, 5 runs (56 to 100 atoms): 29 to 49 s each on 16 vCPUs (AMD EPYC, Intel Xeon)."]}